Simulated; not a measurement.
{"formula": "MgSnAsP", "space_group": "I2_12_12_1", "property": "lattice thermal conductivity", "of": {"temperature_K": 300}, "method": {"name": "the phonons' Boltzmann equation with three-phonon, four-phonon and isotope scattering, and wave-like tunnelling between branches, on forces from r²SCAN+rVV10", "program": "The DFT code, phono3py 4.13 and FourPhonon 1.3, with our own scripts for the force constants", "known_error": "In our test of r²SCAN near 300 K on 44 crystals that are bonded in three dimensions, it lay typically 13% above single crystals' measured values and 50% above polycrystals', and one in ten was off by a factor of 2."}, "notes": ["As and P are ordered here on sites with like surroundings, over which a real sample may mix them at random. The conductivity is the ordered model's. Scattering by disorder is left out, so the disordered alloy's may be several times lower, above all where it mixes unlike masses.", "The conductivity is a mean over directions, for the perfect lattice as it is at 0 K, whether or not that survives to this temperature.", "The force constants were fitted to the forces in 178 randomly displaced supercells, with Born charges found by perturbation theory with r²SCAN.", "The strongest bonds set the cubic forces' share, which says little of a loosely held atom.", "The carriers' medians are weighted by the heat that each mode carries, and that of the free path needn't be the product of the other two. These medians follow whichever modes still carry the heat, so more scattering can raise them.", "Branches are counted from the lowest at each wavevector.", "The phonons' mesh has 1,210 wavevectors, and a listed mode's share of the heat is that of all its equivalent wavevectors together. The modes nearest Γ also stand for the longer waves that the mesh misses, so their shares, and those of the lowest frequencies, depend on the mesh.", "Tunnelling between branches is in the conductivity, and is left out of the shares of the heat and of the medians.", "The grains' walls are taken to scatter every phonon. The values by axis within one grain have the bulk crystal's tunnelling.", "Wavevectors q are in the reciprocal axes of the conventional cell.", "The values leave out spin–orbit coupling.", "The remaining notes are on the crystal's structure and ground state.", "The gap in r²SCAN+rVV10 is typically 20 to 30% too narrow, by our tests."], "values": {"conductivity_W_per_m_K": 13, "conductivity_by_axis_W_per_m_K": {"a": 12, "b": 13, "c": 13}, "isotopically_pure_conductivity_W_per_m_K": 13, "conductivity_in_100_nm_grains_W_per_m_K": 5.0, "conductivity_by_axis_within_one_100_nm_grain_W_per_m_K": {"a": 5.1, "b": 5.0, "c": 4.8}, "frequency_below_which_heat_is_carried_in_100_nm_grains_cm-1": {"50%": 54, "90%": 147}, "percent_of_heat_by_the_lowest_three_branches_in_100_nm_grains": 65, "lattice_thermal_diffusivity_mm2_per_s": 8.8, "isochoric_heat_capacity_MJ_per_m3_K": 1.45, "heat_carriers": {"median_free_path_nm": 200, "median_speed_km_per_s": 2.4, "median_lifetime_ps": 83, "percent_of_heat_capacity_that_carries_half_the_heat": 0.88}, "frequency_below_which_heat_is_carried_cm-1": {"50%": 40, "90%": 90}, "percent_of_heat_by_frequency_cm-1": {"0 to 20": 14, "20 to 40": 36, "40 to 60": 31, "60 to 80": 7, "80 to 100": 4, "100 to 120": 2, "120 to 140": 1, "over 140": 5}, "percent_of_heat_by_branch": {"1": 31, "2": 31, "3": 22, "4": 2, "5": 2, "6": 1, "7 to 24": 9}, "modes_that_carry_the_most_heat": [{"branch": 3, "at": "q = (1/11, 1/11, 1/5)", "equivalent_wavevectors": 8, "frequency_cm-1": 47, "speed_km_per_s": 4.5, "lifetime_ps": 74, "percent_of_heat": 2.2}, {"branch": 3, "at": "q = (0, 1/11, 0)", "equivalent_wavevectors": 2, "frequency_cm-1": 23, "speed_km_per_s": 4.6, "lifetime_ps": 230, "percent_of_heat": 2.1}, {"branch": 3, "at": "q = (1/11, 1/11, 0)", "equivalent_wavevectors": 4, "frequency_cm-1": 35, "speed_km_per_s": 4.5, "lifetime_ps": 120, "percent_of_heat": 1.9}, {"branch": 3, "at": "q = (1/11, 0, 0)", "equivalent_wavevectors": 2, "frequency_cm-1": 23, "speed_km_per_s": 4.3, "lifetime_ps": 220, "percent_of_heat": 1.9}, {"branch": 3, "at": "q = (0, 0, 1/5)", "equivalent_wavevectors": 2, "frequency_cm-1": 25, "speed_km_per_s": 4.4, "lifetime_ps": 180, "percent_of_heat": 1.9}, {"branch": 2, "at": "q = (0, 1/11, 0)", "equivalent_wavevectors": 2, "frequency_cm-1": 15, "speed_km_per_s": 2.9, "lifetime_ps": 470, "percent_of_heat": 1.8}, {"branch": 3, "at": "q = (0, 1/11, 1/5)", "equivalent_wavevectors": 4, "frequency_cm-1": 38, "speed_km_per_s": 4.7, "lifetime_ps": 98, "percent_of_heat": 1.8}, {"branch": 3, "at": "q = (1/11, 0, 1/5)", "equivalent_wavevectors": 4, "frequency_cm-1": 37, "speed_km_per_s": 4.5, "lifetime_ps": 100, "percent_of_heat": 1.8}], "heat_capacity_weighted_anharmonic_linewidth_percent_of_frequency": 0.84, "cubic_forces_at_classical_thermal_displacements_percent_of_harmonic": 19, "four_phonon_percent_of_heat_carrying_phonons_scattering": 9, "tunnelling_percent_of_conductivity": 1}, "structure": {"cell": {"a": 5.934, "b": 6.011, "c": 11.674}, "sites": [["Mg", "4c", 0, 0.25, 0.1169], ["Sn", "4c", 0, 0.25, 0.6235], ["As", "4a", 0.7562, 0, 0.25], ["P", "4b", 0.25, 0.9916, 0]], "relaxed_in": "r²SCAN+rVV10", "starting_structure": "a calculated one from the Open Quantum Materials Database"}, "ground_state": {"method": "r²SCAN+rVV10", "program": "dft", "energy_above_hull_meV_per_atom": 3, "magnetic_order": "none"}, "notes_on_the_results": {"notes": ["The conductivity would be 10% higher without four-phonon scattering, and unchanged in the relaxation-time approximation.", "Our own correction for the longest sound waves, which phono3py's mesh samples poorly, gives 13% of the conductivity.", "By the fitted force constants, the lowest optical mode at Γ is 76 cm⁻¹, with 53% of its kinetic energy on Sn, 19% on As, 16% on P and 12% on Mg; and the lowest mode of the waves that double the cell, at q = (1/2, 1/2, 0), is 49 cm⁻¹, with 55% of its kinetic energy on Sn and 37% on As.", "A separate calculation of its harmonic spectrum, by frozen waves, found no imaginary mode at its own wavevectors."]}, "run_times": {"this_property": ["Drawing of randomly displaced supercells: 1 s on 4 vCPUs (AMD EPYC).", "r²SCAN+rVV10 single point, 144 runs: from 6 s (32 atoms, 2×2×2 k-mesh) to 21 s (40 atoms, 9 k-points) on 16 vCPUs, summing to 26 min.", "r²SCAN+rVV10 single point, 38 runs (24 atoms): from 11 s to 23 s (both of those: 12 k-points) on 4 vCPUs (AMD EPYC), summing to 10 min.", "r²SCAN DFPT permittivity and Born charges with their ground state (8 atoms, 135 k-points, 540-point k-mesh for the density and further k-points of its own for the field's response): 61 s on 16 vCPUs (AMD EPYC).", "phono3py and FourPhonon, phonon Boltzmann transport with three-phonon scattering and randomly sampled four-phonon processes, after a fit of force constants to given forces (8 atoms, 1,210 three-phonon q-points): 2.6 min on 16 vCPUs (AMD EPYC).", "Together these used 8.5 vCPU-hours."]}}